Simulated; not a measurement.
{"formula": "BiSbOSe2", "space_group": "P4/nmm", "property": "refractive index and optical absorption", "method": {"name": "r²SCAN+rVV10 by independent particles, moved to HSE06's gap, without excitons, local fields, phonons or spin–orbit coupling", "program": "dft"}, "notes": ["Coordinates of k are in the reciprocal axes of the conventional cell.", "The remaining notes are on the crystal's structure and ground state.", "The ground state's two gaps alone don't show whether spin–orbit coupling has inverted the bands.", "Without spin–orbit coupling, the gap in r²SCAN+rVV10 of a compound of Pb, Bi or Po can be far wider than the real one, as it is in PbTe and Bi₂Te₃."], "caution": "Some of these results are doubtful; see the notes after them.", "values": {"refractive_index_at_589_nm": null, "onset_of_direct_absorption_at_1_per_μm_eV": null}, "structure": {"origin_choice": 2, "cell": {"a": 3.995, "c": 14.318}, "sites": [["Bi", "2c", 0.25, 0.25, 0.0866], ["Sb", "2c", 0.25, 0.25, 0.6341], ["O", "2a", 0.75, 0.25, 0], ["Se", "2c", 0.25, 0.25, 0.3907], ["Se", "2c", 0.25, 0.25, 0.8115]], "relaxed_in": "r²SCAN+rVV10", "starting_structure": "a calculated one from the Alexandria database"}, "ground_state": {"method": "r²SCAN+rVV10", "program": "dft", "energy_above_hull_meV_per_atom": 56, "magnetic_order": "none"}, "notes_on_the_results": {"notes": ["The unshifted direct gap is under 0.15 eV. The dipoles grow as one over that gap, and a shift doesn't shrink them, so the absorption near the edge can be far too high. So none of the figures in these notes is given as a value.", "Optical spectrum by independent particles, in the DFT code with r²SCAN+rVV10, without excitons, local fields, phonons or spin–orbit coupling. Every transition is moved up by 0.09 eV, which makes the least direct gap 0.14 eV, as in HSE06. That is also its band gap.", "The transition across r²SCAN+rVV10's least direct gap, at a point near k = (0.48, 0, 0.11), is allowed: its Kane energy 2|p|²/m is 2.43 eV, as a mean over polarisations (3.6 across c and 0.00 along c).", "Averaged over polarisations, absorption reaches 1 per μm (10⁴ cm⁻¹) at 0.14 eV, which is at the band gap of 0.14 eV, and 10 per μm at 0.39 eV. At 589 nm (2.10 eV) it is 49 per μm.", "Some polarisation reaches 1 per μm at 0.14 eV, and at 1.27 eV all of them do, a spread of 1.13 eV. By axis, it is first reached at 0.14 eV across c and 1.27 eV along c.", "Up to 7 eV, the mean ε₂, smoothed by 0.1 eV, has peaks of 28 at 0.3 eV, 48 at 1.3 eV, 12 at 2.8 eV and 14 at 4.8 eV.", "With the ions held, the mean permittivity is 62.78 in the static limit, for a long-wave index of 7.92 and a birefringence of 6.113. At 589 nm the mean refractive index is 2.28 (2.05 across c and 3.60 along c), with a birefringence of 1.552. That photon's energy lies above the direct gap, so the index there is the real part of a complex one, and can change fast with the wavelength. The mean index doesn't rise from 656 nm to 486, where it is 2.99 and 2.92, so it has no Abbe number.", "Sunlight (AM1.5G) offers 69.0 mA/cm² above the band gap of 0.14 eV, of which a film 500 nm thick on a mirror, with no reflection at its front, absorbs 69.0. With only the radiative loss of a perfect absorber with that gap, the film's efficiency would be 0.5%.", "The shift exceeds the gap that it corrects, so the strength of the absorption near the edge is uncertain. Local fields would lower the index and the absorption most for light polarised perpendicular to its layers. With Bi, spin–orbit coupling could lower the edge by anything from almost nothing to about 1.2 eV, and no value from this spectrum is corrected for that. If p, d or f levels of Bi and Sb form a band edge, spin–orbit coupling mixes them, which can shrink the spread between polarisations."], "on_the_method": {"known_error": "Our tests don't cover a spectrum that fails its checks."}}, "run_times": {"this_property": ["HSE06 single point with band energies, 4 runs (10 atoms, 98 k-points): from 41 s (bands at 3 k-points) to 55 s (bands at 18 k-points) on 16 vCPUs (AMD EPYC), summing to 3.2 min.", "r²SCAN+rVV10 single point with independent-particle optics, 2 runs (10 atoms, 243 k-points): 32 s (1 k-point for the optics, 13 empty bands) and 6.2 min (43 empty bands, k·p interpolation between the k-points) on 4 vCPUs (AMD EPYC).", "Together these used 79 vCPU-minutes."]}}